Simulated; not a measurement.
{"formula": "MoB2", "space_group": "R-3m", "property": "optical response and colour of a metal", "method": {"name": "r²SCAN", "program": "dft", "known_error": "In our tests on 21 metals, its reflectance near 633 nm missed the measured one by 4 percentage points in the median, but by 19 to 28 in copper, TiN and AuAl₂, and in an earlier test by 38 in VN."}, "notes": ["The spectrum is that of independent particles, without local fields or spin–orbit coupling. The free electrons' damping isn't calculated, but taken as 0.1 eV. The transitions between bands are smeared by 0.1 eV, and their lifetimes, which would smooth peaks and dips, are left out.", "A reflectance is a flat surface's at normal incidence, and the colour is that of its mirror reflection in daylight. They and ε are means over polarisations. The film is free-standing and has that mean ε, and the sunlight is AM1.5G. The sphere is far smaller than the wavelength, and a value for a range is a mean over photon energy. The dip is the lowest clear local minimum from 390 to 750 nm, and its place is only rough.", "The lowest plasmon is taken as the first energy at which ε₁ rises through zero with an ε₂ under 2, or under 5 if that zero is sharp."], "structure": {"cell": {"a": 3.014, "c": 20.861}, "sites": [["Mo", "6c", 0, 0, 0.0755], ["B", "6c", 0, 0, 0.1816], ["B", "6c", 0, 0, 0.3322]], "relaxed_in": "r²SCAN", "starting_structure": "a calculated one from the Materials Project"}, "values": {"unscreened_plasma_energy_of_free_electrons_eV": 6.28, "least_unscreened_plasma_energy_over_polarisations_eV": 5.58, "polarisation_of_plasmon_and_onset": "along c", "lowest_plasmon_eV": null, "interband_onset_eV": null, "reflectance_percent": {"450 nm": 42, "550 nm": 46, "633 nm": 49, "650 nm": 50}, "permittivity_at_633_nm": {"ε1": -0.45, "ε2": 17}, "dip_in_reflectance": {"wavelength_nm": 460, "reflectance_percent": 42}, "interband_ε2": {"0.5 eV": 35, "0.75 eV": 27, "1 eV": 26, "1.25 eV": 26, "1.5 eV": 21, "2 eV": 16, "3 eV": 15, "5 eV": 12}, "plasmonic_quality_−ε1/ε2_at_633_nm": 0.03, "colour_CIELAB": {"L*": 74, "a*": 0, "b*": 4, "C*": 4}, "sunlight_absorbed_by_an_opaque_piece_percent": 43, "daylight_through_a_10_nm_film_percent": 28, "width_of_hyperbolic_range_eV": 0.0, "absorption_of_a_small_sphere_in_water_um2_per_um3": {"400 to 700 nm": 14, "700 to 1350 nm": 6.5}, "mean_interband_ε2_from_800_to_2500_nm": 27}, "ground_state": {"method": "r²SCAN", "program": "dft", "energy_above_hull_meV_per_atom": 0, "magnetic_order": "none"}, "notes_on_the_results": {"notes": ["The free electrons' plasma energy is 6.28 eV (5.6 across c and 7.5 along c). The plasmon is given for light polarised along c, where the crystal conducts best. That polarisation's ε₁ first rises through zero at 2.78 eV, but with an ε₂ of 16 that is too damped to count as a plasmon. That polarisation has no plasmon up to 24 eV.", "Up to 8 eV, the mean ε₂ of the transitions between bands has local peaks of 15 at 3.1 eV and 15 at 4.4 eV. For light polarised along c, the ε₂ of the transitions between bands is already over 1 at 0.3 eV, the lowest energy that is looked at, so no onset is given.", "At 633 nm, by axis, ε is 2.3 + 13i across c and −5.9 + 25i along c. Depending on the polarisation, it reflects 43% across c and 62% along c, a contrast of 19 points.", "The absorption of a small sphere of it in water has no strong, clear peak between 0.5 and 5 eV, but rises to 36 μm² per μm³ by 5 eV. The sphere's plasmon needs ε₁ near −3.5 and a small ε₂.", "From 5.46 eV to 7.37 eV, ε₁ is negative for one polarisation and positive for another, and that is the widest of several such stretches. But to count as hyperbolic it has to be larger in size than ε₂ in both, and no such range is 0.05 eV wide. Within that stretch it comes nearest at 6.16 eV, where ε is 2.7 + 9.6i across c and −2.9 + 10i along c."]}, "run_times": {"this_property": ["r²SCAN single point with independent-particle optics (6 atoms, 1,323 k-points, 30 empty bands): 80 s on 4 vCPUs (AMD EPYC)."]}}